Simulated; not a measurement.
{"formula": "NiIn", "space_group": "P6/mmm", "property": "pair of antisites", "of": {"defect": "In and Ni on each other's sites", "charge": 0}, "method": {"name": "r²SCAN supercell, relaxed in a fixed cell", "program": "dft", "known_error": "It wasn't checked against measurement; in seven tests a larger cell changed it by up to 0.34 eV, and may change it by more where the two atoms aren't neighbours or leave their sites."}, "notes": ["Two nearby atoms of unlike elements, from among In and Ni, were exchanged in a supercell of 48 atoms that repeats every 10.1 Å, and all atoms were relaxed in the fixed cell.", "An element's sites are numbered in the order in which the structure lists them."], "caution": "The crystal's structure or ground state is in some doubt; see the notes after the results.", "values": {"energy_to_exchange_two_nearby_atoms_eV": 2.18}, "structure": {"cell": {"a": 5.222, "c": 4.323}, "sites": [["Ni", "3f", 0.5, 0, 0], ["In", "1a", 0, 0, 0], ["In", "2d", "1/3", "2/3", 0.5]], "relaxed_in": "r²SCAN", "starting_structure": "a calculated one from the Materials Project"}, "ground_state": {"method": "r²SCAN", "program": "dft", "energy_above_hull_meV_per_atom": 0, "magnetic_order": "none"}, "notes_on_the_results": {"notes": ["The cheapest pair is In2–Ni (2.64 Å), whose exchange takes 2.18 eV.", "The mean distance to the atoms that were nearest to each site goes from 2.64 to 2.59 Å with Ni on In2's site and from 2.62 to 2.75 Å with In on Ni's site. The only distance that shortens by 0.4 Å or more, to under 3.6 Å, is In–Ni, from 3.71 to 3.26 Å.", "A learned potential (PET-OMat) gave DFT its first guesses, and found no other low minimum by pushing the atoms around this pair, leaving aside any in which it goes back. Also relaxed: In1–Ni (2.61 Å), 0.82 eV higher.", "The remaining notes are on the crystal's structure and ground state.", "Learned potentials relaxed some other structures of this formula and put them higher, and DFT didn't calculate them, so one may still be lower."]}, "run_times": {"this_property": ["The learned potential PET-OMat, relaxations of a supercell with an antisite pair (48 atoms, 2 defect positions): 27 s on 16 vCPUs (Intel Xeon).", "r²SCAN relaxation in a fixed cell, 3 runs (48 atoms, 3×3×3 k-mesh): from 5.0 min to 12 min (both of those: 4 steps) on 16 vCPUs (AMD EPYC), summing to 25 min.", "r²SCAN relaxation in a fixed cell (48 atoms, 3×3×3 k-mesh, spin-polarised, 6 steps): 48 min on 32 vCPUs (AMD EPYC).", "r²SCAN single point, 3 runs (48 atoms): from 15 min (3×3×3 k-mesh, spin-polarised) to 33 min (6×6×6 k-mesh) on 16 vCPUs, summing to 66 min.", "r²SCAN single point (48 atoms, 3×3×3 k-mesh, spin-polarised): 11 min on 32 vCPUs (AMD EPYC).", "r²SCAN single point, 2 runs (6 atoms): 6 s (216 k-points) and 30 s (1,728 k-points) on 4 vCPUs (AMD EPYC).", "r²SCAN single point, with its SCF unconverged (48 atoms, 3×3×3 k-mesh, spin-polarised): 18 min on 16 vCPUs (Intel Xeon).", "r²SCAN relaxation in a fixed cell, with its SCF unconverged (48 atoms, 3×3×3 k-mesh, spin-polarised): 12 min on 16 vCPUs (AMD EPYC).", "Together these used 64 vCPU-hours.", "Its runs, timed or not, include those on the perfect crystal."]}}